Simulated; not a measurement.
{"formula": "GaN", "space_group": "Fm-3m", "property": "surface energy and band edges", "of": {"face": "(1 0 0)", "termination": "GaN, with GaN at 2.11 Å beneath it as cut"}, "method": {"name": "r²SCAN on a slab, with HSE06 for the band edges that are marked so", "program": "dft", "known_error": "In our tests on ten faces, ionisation energies were on average 0.4 eV off in HSE06 and 0.8 in r²SCAN, and up to 1.1 and 1.7 too low (MgO), and seven faces' affinities 0.3 and 0.4 eV off on average, and up to 0.9 and 1.2; the surface energy is untested."}, "notes": ["The band edges are the crystal's own, and leave out the face's states in the gap.", "The cut breaks 22.5 Ga–N (2.11 Å) bonds per nm², for the two new faces together.", "The slab is bare and stoichiometric. A learned potential (PET-OMat) chose its cut and starting positions, from which r²SCAN relaxed it, with its middle held. A reconstruction may have been missed.", "The remaining notes are on the crystal's structure and ground state.", "A real form can lie above another if it is made at high pressure or temperature. DFT can also misrank two forms, as r²SCAN puts rutile above anatase, and hcp Co above bcc.", "The gap in r²SCAN is typically 20 to 30% too narrow, by our tests."], "values": {"surface_energy_J_per_m2": 1.1, "ionisation_energy_eV": 4.82, "electron_affinity_eV": 3.66, "ionisation_energy_hse06_eV": 5.17, "electron_affinity_hse06_eV": 3.26, "gap_at_face_eV": 0.68, "empty_surface_states_below_conduction_bottom_eV": 0.48, "tensile_surface_stress_averaged_over_directions_N_per_m": 4.3, "outer_atoms_move_out_from_slab_middle_A": {"Ga": -0.05, "N": 0.0}}, "measured": ["Measured on GaN (P63mc): electron affinity 4.1 eV (n-type).", "Measured on GaN (P63mc): electron affinity 4.1 eV.", "Measured on GaN (wurtzite, P63mc): electron affinity 4.1 eV (298 K).", "Measured on GaN (P63mc): ionisation energy 7.5 eV (p-type; sum of electron affinity and band gap)."], "structure": {"cell": {"a": 4.217}, "sites": [["Ga", "4a", 0, 0, 0], ["N", "4b", 0.5, 0.5, 0.5]], "relaxed_in": "r²SCAN", "starting_structure": "a calculated one from the Materials Project", "slab": {"atoms": 20, "thickness_A": 21.1, "surface_cell": {"a": 2.98, "b": 2.98, "gamma": 90.0}}}, "ground_state": {"method": "r²SCAN", "program": "dft", "energy_above_hull_meV_per_atom": 475, "magnetic_order": "none"}, "notes_on_the_results": {"notes": ["The remaining notes are on the crystal's structure and ground state.", "The crystal lies 475 meV per atom above another structure of this formula, one from the Materials Project in space group P6_3mc."]}, "run_times": {"this_property": ["The learned potential PET-OMat, first guess at the structure, which DFT may not use (2 atoms): 9 s on 4 vCPUs (AMD EPYC).", "The learned potential PET-OMat, screening and relaxations of candidate slabs, 3 runs (at most 128 atoms): from 63 s (1 face) to 2.4 min (7 faces) on 16 vCPUs (AMD EPYC), summing to 5.2 min.", "r²SCAN relaxation in a fixed cell (14 atoms, 36 k-points, cell with vacuum, 5 steps): 10 s on 4 vCPUs (Intel Xeon 6975P-C).", "r²SCAN relaxation in a fixed cell (60 atoms, 12 k-points, cell with vacuum, 7 steps): 5 s on one H100 GPU.", "r²SCAN relaxation in a fixed cell (48 atoms, 12 k-points, cell with vacuum, 6 steps): 15 s on 16 vCPUs (AMD EPYC).", "r²SCAN single point, 4 runs: from 5 s (4 atoms, 304 k-points) to 15 s (4 atoms, 1,050 k-points) on 4 vCPUs, summing to 42 s.", "r²SCAN single point, 2 runs (cell with vacuum): 17 s (48 atoms, 16 k-points) and 69 s (60 atoms, 30 k-points) on 16 vCPUs.", "r²SCAN relaxation in a fixed cell, 3 runs (cell with vacuum): from 9 s (20 atoms, 64 k-points, 2 steps) to 1.9 min (84 atoms, 16 k-points, 8 steps) on 16 vCPUs (AMD EPYC), summing to 2.9 min.", "r²SCAN single point, 2 runs (cell with vacuum): 9 s (14 atoms, 36 k-points) and 17 s (20 atoms, 100 k-points) on 4 vCPUs (AMD EPYC).", "r²SCAN single point, 3 runs (cell with vacuum): from 10 s (48 atoms, 9 k-points) to 1.7 min (84 atoms, 30 k-points) on 16 vCPUs (AMD EPYC), summing to 2.3 min.", "r²SCAN single point with band energies, 3 runs (cell with vacuum): from 11 s (20 atoms, 100 k-points, bands at 38 k-points) to 2.8 min (84 atoms, 30 k-points, bands at 34 k-points) on 16 vCPUs, summing to 4.0 min.", "r²SCAN single point with band energies, 2 runs (2 atoms, bands at 1 k-point): 3 s (7×7×7 k-mesh) and 5 s (9×9×9 k-mesh) on 4 vCPUs (AMD EPYC).", "HSE06 single point with band energies (2 atoms, 9×9×9 k-mesh, bands at 3 k-points): 5 s on 16 vCPUs (AMD EPYC).", "HSE06 single point, 2 runs (cell with vacuum): 12 s (14 atoms, 36 k-points) and 63 s (48 atoms, 9 k-points) on 16 vCPUs (AMD EPYC).", "Together these used 4.7 vCPU-hours and 5 s of an H100.", "These runs were for 3 cuts of its faces together."]}}